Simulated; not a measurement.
{"formula": "Ra2OsO4", "space_group": "I4/mmm", "property": "magnetic ordering temperature, exchange couplings and magnons", "method": {"name": "r²SCAN linear response, with a classical Monte Carlo", "program": "The DFT code and UppASD 6.0.2"}, "notes": ["These values belong to the calculated collinear order, which may well not be the real one, and another order would have others.", "The spins are turned slightly, with all the electrons free to relax, and the energy is mapped on E = −Σ J e·e over pairs of unit vectors, so a positive J favours parallel spins.", "The model leaves out anisotropy, which can hold a collinear order against a small gain.", "The Curie–Weiss temperature is much rougher than an ordering temperature, and can have the wrong sign where couplings compete.", "A coupling's neighbours are the number of such pairs that an atom of its first site has, on average.", "An element's sites are numbered as they come in the structure.", "The values leave out spin–orbit coupling.", "The remaining notes are on the crystal's structure and ground state.", "Nearly all the compounds of Ra from which the hull is built are copies of like elements' compounds, so a missing competing phase is likelier than usual.", "Without a U, r²SCAN can turn an insulating oxide or halide with moments into a metal.", "The magnetic orders were compared without spin–orbit coupling, which is strong on Os, and can change which is lowest.", "r²SCAN can give a metal moments that are too large, or that the real one lacks, and can choose the wrong order."], "caution": "Some of these results are doubtful; see the notes after them.", "structure": {"cell": {"a": 4.074, "c": 13.821}, "sites": [["Ra", "4e", 0, 0, 0.3554], ["Os", "2a", 0, 0, 0], ["O", "4c", 0, 0.5, 0], ["O", "4e", 0, 0, 0.1479]], "relaxed_in": "r²SCAN", "starting_structure": "a guess, made by putting other elements into another crystal's structure, with its cell estimated from like compounds, by learned potentials and a fit to DFT's volumes"}, "values": {"neel_temperature_K": null, "mean_field_temperature_K": null, "curie_weiss_temperature_K": 73, "model_keeps_the_order": false, "magnon_bandwidth_meV": null, "mean_spins_with_what_they_induce_μB": {"Os": 1.69}, "chief_couplings": [{"pair": "Os–Os", "distance_Å": 4.07, "neighbours": 2, "spins": "parallel", "J_meV": 25.7}, {"pair": "Os–Os", "distance_Å": 4.07, "neighbours": 2, "spins": "opposed", "J_meV": -12.3}, {"pair": "Os–Os", "distance_Å": 5.76, "neighbours": 4, "spins": "opposed", "J_meV": -7.3}, {"pair": "Os–Os", "distance_Å": 7.49, "neighbours": 4, "spins": "parallel", "J_meV": 0.32}, {"pair": "Os–Os", "distance_Å": 7.49, "neighbours": 4, "spins": "opposed", "J_meV": 0.13}, {"pair": "Os–Os", "distance_Å": 8.15, "neighbours": 2, "spins": "parallel", "J_meV": 6.9}, {"pair": "Os–Os", "distance_Å": 8.15, "neighbours": 2, "spins": "parallel", "J_meV": 1.6}, {"pair": "Os–Os", "distance_Å": 9.11, "neighbours": 4, "spins": "opposed", "J_meV": 4.0}, {"pair": "Os–Os", "distance_Å": 9.11, "neighbours": 4, "spins": "parallel", "J_meV": 0.0}, {"pair": "Os–Os", "distance_Å": 12.22, "neighbours": 2, "spins": "parallel", "J_meV": -6.4}, {"pair": "Os–Os", "distance_Å": 12.22, "neighbours": 2, "spins": "opposed", "J_meV": -0.4}, {"pair": "Os–Os", "distance_Å": 12.88, "neighbours": 4, "spins": "opposed", "J_meV": 1.5}, {"pair": "Os–Os", "distance_Å": 12.88, "neighbours": 4, "spins": "opposed", "J_meV": -1.3}, {"pair": "Os–Os", "distance_Å": 16.3, "neighbours": 2, "spins": "parallel", "J_meV": 2.6}, {"pair": "Os–Os", "distance_Å": 16.3, "neighbours": 2, "spins": "parallel", "J_meV": -0.6}]}, "ground_state": {"method": "r²SCAN", "program": "dft", "energy_above_hull_meV_per_atom": 70, "magnetic_order": "antiferromagnetic", "kind_of_order_is_decided_in_this_method": false}, "notes_on_the_results": {"notes": ["An oxide or a halide without a gap is often a false metal, whose couplings can be far from the real crystal's.", "In this calculation it is a metal. The moment on O1 (0.16 μB) counts as induced, and not as a spin. Induced moments are by Hirshfeld's partitioning.", "All of one atom's couplings add up to: Os +96.9 meV. In such a sum each counts as positive where it favours this order. The model fades them out between 12 and 24 Å, and each sum is of the faded ones, though the chief couplings are given whole. Pairs that the crystal's symmetry relates have different couplings in this order, which no Heisenberg model on a rigid lattice would give. One cause may be that the order strains the cell, so that the pairs' lengths differ from those listed by up to 0.08 Å. The couplings are therefore averaged, and then add up to: Os +37.1 meV. In the model, parallel spins lie 9.0 meV per spin above this order, with the structure held.", "Cooled in UppASD, the model ends in a spiral or canted state, 4.5 meV per spin below this order. That gain is 19.7% of the cooled state's energy. In that state the Os–Os pairs at 4.07 Å that are parallel in this order have a mean cosine of −1.00, and the Os–Os pairs at 4.07 Å that are opposed in this order have a mean cosine of +0.71. That is for the averaged couplings. With those that were calculated, a small turn lowers this order's energy.", "In a classical Monte Carlo (UppASD) the cooled state orders at 95 K, against 178 K in mean field. Since that state isn't the collinear order that was calculated, neither of its temperatures is given as a value. Couplings from small turns may not hold so far from the calculated order, so they suggest only that turning some spins would lower it. In one direction its order has next to no stiffness, since its layers or chains are hardly coupled or since couplings cancel, and a lone layer or chain of such spins never quite orders. So the Monte Carlo's figure is only an estimate: the temperature at which the order spreads across the finite sample that was simulated, or across one of its layers. Whether and where the real crystal orders would depend on its anisotropy and on quantum fluctuations, which are left out.", "The response is on a k-mesh of 432 points, with a smearing of 0.1 eV.", "A metal's distant couplings converge slowly. In our test on 142 metals of up to 16 atoms, by the force theorem, a k-mesh 1.5 times as fine, with the couplings faded out by 36 Å, changed the mean-field temperature by a median 1%. It changed those stiffnesses and magnon speeds that we would give as values by a median 3%, and one in ten by over 14%, and it reversed the order's stability against small turns in 9 of the metals.", "The remaining notes are on the crystal's structure and ground state.", "The magnetic order is undecided, since the states that were compared may fill their orbitals differently.", "In its magnetic order, a distortion strains the crystal by up to 0.7%, which is averaged out in the structure that is given.", "By the formula's charges, its Os has four 5d electrons, and in an octahedron spin–orbit coupling usually leaves such an ion with no moment (J = 0). So the real crystal may well have no moments on Os, and no order of them. In our tests K₂OsBr₆ and Ba₂YIrO₆ kept their moments even with the coupling, though both are really non-magnetic (Warzanowski et al., doi:10.1103/PhysRevB.108.125120, 2023; and Hammerath et al., arXiv:1707.06027, 2017)."]}, "run_times": {"this_property": ["r²SCAN single point (14 atoms, 80 k-points, spin-polarised, light settings): 14 s on 4 vCPUs (AMD EPYC).", "r²SCAN single point with exchange couplings (14 atoms, 432 k-points, spin-polarised): 2.9 min on 16 vCPUs (Intel Xeon).", "UppASD, classical Heisenberg Monte Carlo temperature scan with the model's ground state (2 spins and 502 couplings per cell, supercells of some thousands of spins): 7.6 min on 2 vCPUs (AMD EPYC).", "Together these used 63 vCPU-minutes."]}}